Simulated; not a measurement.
{"formula": "Ca3In12Ga", "space_group": "P4/mmm", "property": "orbital make-up of the electronic states", "method": {"name": "r²SCAN, with Löwdin's projections of the states", "program": "our DFT code", "known_error": "In our tests on 61 crystals, our DFT code and VASP agreed within 0.05 eV on a centre and 1 point on a share nine times in ten, but another choice of orbitals often changes a share by 10 to 60% of itself, and typically moves a centre by 0.1 eV, or by 0.3 for an early metal's d and 0.7 for a metal's p."}, "notes": ["Our DFT code projects the states on free atoms' orbitals, made orthogonal by Löwdin's method, and our own script averages over energy, so counts and shares are approximate.", "A shell's centre is the mean energy of the middle 80% of its filled states, over all its element's atoms, and its marks are the means around their 10% and 90% points. Its count includes its share of the bonds, so a formally empty shell has one too.", "Energies are from the Fermi level, and states are counted down to −17 eV. A shell may have gaps between its marks, so its centre is a mean and needn't be a level. Weight in a distant band can pull a mark far out, and the centre too.", "Densities of states are of both spins, and are converged to about 5%, except beside narrow peaks and in dips. Those at the Fermi level are averaged over about 0.1 eV, so beside a steep edge they take in its tail.", "The rest of the states lies in shells that aren't named, such as most elements' outer s, or in no orbital, as between the atoms. Most metals' empty p shells aren't projected on, so their neighbours' counts and shares take in part of that weight.", "The empty d shell of Ca is projected on for the shares, and not for the counts.", "The d shell of Ca is wide enough to take in part of the neighbours' states, so its weight at the Fermi level can be too high.", "These states are calculated without spin–orbit coupling, which would split In 5p."], "values": {"filled_shells": {"In 5s": {"electrons_per_atom": 1.3, "centre_eV": -4.96, "lower_mark_eV": -8.2, "upper_mark_eV": -1.4}, "In 5p": {"electrons_per_atom": 2.0, "centre_eV": -2.96, "lower_mark_eV": -7.2, "upper_mark_eV": -0.5}, "Ga 4s": {"electrons_per_atom": 1.5, "centre_eV": -4.74, "lower_mark_eV": -8.8, "upper_mark_eV": -0.8}, "Ga 4p": {"electrons_per_atom": 1.7, "centre_eV": -3.74, "lower_mark_eV": -8.0, "upper_mark_eV": -0.7}}, "states_at_the_fermi_level_per_eV_per_atom": 0.38, "mean_states_per_eV_per_atom_in_ranges_from_the_fermi_level": {"−1.5 to 0 eV": 0.46, "−0.3 to 0 eV": 0.43, "0 to 0.3 eV": 0.42, "0 to 1.5 eV": 0.46}, "shares_at_the_fermi_level_percent": {"In 5p": 56, "Ca 3d": 18, "In 5s": 17, "Ga 4p": 3, "Ga 4s": 2, "the rest": 3}, "states_at_the_fermi_level_per_eV_per_atom_of_its_element": {"Ca 3d": 0.36, "In 5s": 0.085, "In 5p": 0.28, "Ga 4s": 0.15, "Ga 4p": 0.21}}, "structure": {"cell": {"a": 4.65, "c": 18.787}, "sites": [["Ca", "1a", 0, 0, 0], ["Ca", "2g", 0, 0, 0.2536], ["In", "1c", 0.5, 0.5, 0], ["In", "1d", 0.5, 0.5, 0.5], ["In", "2h", 0.5, 0.5, 0.2465], ["In", "4i", 0, 0.5, 0.1263], ["In", "4i", 0, 0.5, 0.3813], ["Ga", "1b", 0, 0, 0.5]], "relaxed_in": "r²SCAN", "starting_structure": "a calculated one from the Alexandria database"}, "ground_state": {"method": "r²SCAN", "program": "our DFT code", "energy_above_hull_meV_per_atom": 60, "magnetic_order": "none"}, "notes_on_the_results": {"notes": ["Within 1.5 eV of the Fermi level the density of states, per eV and atom and averaged over about 0.1 eV, is highest (0.50) at −1.00 eV. Within 1.5 eV of the Fermi level it is lowest (0.38) at the Fermi level."]}, "run_times": {"this_property": ["Our DFT code, r²SCAN single point with density of states, 2 runs (16 atoms, 192 k-points, 784-point k-mesh for the density of states): 42 to 59 s each on 16 vCPUs.", "Of these, the runs added for the analysis of the shells (methods run: r²SCAN) used 11 vCPU-minutes.", "Of these, the runs added for the analysis of the Fermi level (methods run: r²SCAN) used 16 vCPU-minutes.", "A calculation may also rest on runs that weren't added for it."]}}